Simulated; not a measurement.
{"material": "amorphous Ca₀.₉B₀.₁O₁.₀₅ on GaN", "family": "amorphous insulators on GaN and silicon carbide", "design": {"channel": "GaN", "host": "Ca", "guest": "B", "share": 0.1, "nitrogen": 0}, "what": "one periodic stack of amorphous Ca₀.₉B₀.₁O₁.₀₅ and GaN(0001), with two interfaces", "formula": "Ca53Ga120B6H18N120O71", "method": "Quenched from the melt with the learned potential PET-MAD, and partly relaxed in r²SCAN with the channel's inner planes held. The barriers use this stack's line-up, HSE06 edges for the channel, and dielectric-dependent PBE0 edges for the vibrating glass. The channel is two mirrored halves, whose backs are capped with hydrogen and face each other across a gap.", "check_against_measurements": {"summary": "Barriers for holes were compared with 18 photoemission values from three groups, mostly of simple oxides on GaN. A change of insulator within one group's values was 0.63 eV off, against 1.03 eV for predicting no change, but among the metal oxides alone it was hardly better than predicting no change. Barriers for electrons failed the same check (1.6 eV off, no better than no change), and oxynitrides, the interface's own dipole and the other properties are unchecked.", "properties": {"barrier for holes": {"bar": "missed, with an error in a change of 0.63 eV, where 0.5 was allowed and predicting no change gives 1.03", "least_change_taken_as_resolved": "0.65 eV"}}, "failed": {"barrier for electrons": "an error in a change of 1.63 eV, against a bar of 0.50 and 1.60 for predicting no change"}}, "known_limit": "Against 12 measured cases on GaN and SiC, ten of this method's conduction edges were within about 0.8 eV, as often high as low. MgO's was about 3 eV too low, and that of an oxide of Al and Ti 1.5 eV too high. So a change in the barrier for electrons between insulators was no better than predicting none.", "caveats": ["By our own rule, a cell is partly crystallised if its cations' strongest Bragg peak is over half a perfect crystal's. Glassy ones have 0.15 to 0.4 of it, and some lie between.", "The hybrid's gaps of these glasses can miss those of real films by about 2 eV either way. Silica's is 9.9 eV against a measured 8.9 (Afanas'ev and Stesmans, 2000), and MgO's barriers on GaN are 2.3 eV for holes and 0.1 for electrons, against a measured 1.2 and 2.8 (Supardan and colleagues, 2019)."], "quench_ps": 13.8, "partly_crystallised": false, "strongest_bragg_peak_of_the_cations": 0.187, "barriers_ev": {"electrons": 1.092, "holes": 0.95}, "r2scan_gap_at_one_k_point_ev": 2.157, "largest_force_left_ev_angstrom": 0.074, "structure_from_learned_potential": {"lattice_angstrom": [[9.567, 5.524, 0.0], [-9.567, 5.524, 0.0], [0.0, 0.0, 50.648]], "sites_fractional": [["Ga", 0.0046, 0.5018, 0.555], ["Ga", 0.1636, 0.8344, 0.5549], ["Ga", 0.9986, 0.9983, 0.5459], ["Ga", 0.1715, 0.3336, 0.5569], ["Ga", 0.3339, 0.677, 0.556], ["Ga", 0.3405, 0.1656, 0.5555], ["Ga", 0.5026, 0.5013, 0.5568], ["Ga", 0.6711, 0.8348, 0.5563], ["Ga", 0.5054, 0.0022, 0.546], ["Ga", 0.6594, 0.3293, 0.5527], ["Ga", 0.8308, 0.6552, 0.5559], ["Ga", 0.8385, 0.1747, 0.5568], ["N", 0.1673, 0.6711, 0.5414], ["N", 0.3348, 0.9978, 0.5407], ["N", 0.1701, 0.1655, 0.542], ["N", 0.3354, 0.5059, 0.5437], ["N", 0.5059, 0.8342, 0.5411], ["N", 0.4948, 0.3352, 0.5407], ["N", 0.6692, 0.667, 0.5426], ["N", 0.8339, 0.0052, 0.5417], ["N", 0.6731, 0.1676, 0.5401], ["N", 0.833, 0.4936, 0.5411], ["N", 0.9946, 0.828, 0.5411], ["N", 0.0063, 0.3343, 0.5422], ["Ga", 0.1668, 0.6666, 0.5032], ["Ga", 0.3315, 0.9998, 0.502], ["Ga", 0.1696, 0.1697, 0.5026], ["Ga", 0.3341, 0.5008, 0.5044], ["Ga", 0.5003, 0.8306, 0.5022], ["Ga", 0.4992, 0.3345, 0.5028], ["Ga", 0.6669, 0.6659, 0.5039], ["Ga", 0.8305, 0.0008, 0.5025], ["Ga", 0.6699, 0.1691, 0.5017], ["Ga", 0.834, 0.4995, 0.503], ["Ga", 0.9988, 0.8298, 0.5021], ["Ga", 0.0013, 0.3337, 0.5037], ["N", 0.0, 0.5, 0.4901], ["N", 0.1667, 0.8333, 0.4901], ["N", 0.0, 0.0, 0.4901], ["N", 0.1667, 0.3333, 0.4901], ["N", 0.3333, 0.6667, 0.4901], ["N", 0.3333, 0.1667, 0.4901], ["N", 0.5, 0.5, 0.4901], ["N", 0.6667, 0.8333, 0.4901], ["N", 0.5, 0.0, 0.4901], ["N", 0.6667, 0.3333, 0.4901], ["N", 0.8333, 0.6667, 0.4901], ["N", 0.8333, 0.1667, 0.4901], ["Ga", 0.0, 0.5, 0.4514], ["Ga", 0.1667, 0.8333, 0.4514], ["Ga", 0.0, 0.0, 0.4514], ["Ga", 0.1667, 0.3333, 0.4514], ["Ga", 0.3333, 0.6667, 0.4514], ["Ga", 0.3333, 0.1667, 0.4514], ["Ga", 0.5, 0.5, 0.4514], ["Ga", 0.6667, 0.8333, 0.4514], ["Ga", 0.5, 0.0, 0.4514], ["Ga", 0.6667, 0.3333, 0.4514], ["Ga", 0.8333, 0.6667, 0.4514], ["Ga", 0.8333, 0.1667, 0.4514], ["N", 0.1667, 0.6667, 0.4388], ["N", 0.3333, 1.0, 0.4388], ["N", 0.1667, 0.1667, 0.4388], ["N", 0.3333, 0.5, 0.4388], ["N", 0.5, 0.8333, 0.4388], ["N", 0.5, 0.3333, 0.4388], ["N", 0.6667, 0.6667, 0.4388], ["N", 0.8333, 1.0, 0.4388], ["N", 0.6667, 0.1667, 0.4388], ["N", 0.8333, 0.5, 0.4388], ["N", 0.0, 0.8333, 0.4388], ["N", 1.0, 0.3333, 0.4388], ["Ga", 0.1667, 0.6667, 0.4001], ["Ga", 0.3333, 1.0, 0.4001], ["Ga", 0.1667, 0.1667, 0.4001], ["Ga", 0.3333, 0.5, 0.4001], ["Ga", 0.5, 0.8333, 0.4001], ["Ga", 0.5, 0.3333, 0.4001], ["Ga", 0.6667, 0.6667, 0.4001], ["Ga", 0.8333, 1.0, 0.4001], ["Ga", 0.6667, 0.1667, 0.4001], ["Ga", 0.8333, 0.5, 0.4001], ["Ga", 0.0, 0.8333, 0.4001], ["Ga", 1.0, 0.3333, 0.4001], ["N", 0.0, 0.5, 0.3875], ["N", 0.1667, 0.8333, 0.3875], ["N", 0.0, 0.0, 0.3875], ["N", 0.1667, 0.3333, 0.3875], ["N", 0.3333, 0.6667, 0.3875], ["N", 0.3333, 0.1667, 0.3875], ["N", 0.5, 0.5, 0.3875], ["N", 0.6667, 0.8333, 0.3875], ["N", 0.5, 0.0, 0.3875], ["N", 0.6667, 0.3333, 0.3875], ["N", 0.8333, 0.6667, 0.3875], ["N", 0.8333, 0.1667, 0.3875], ["Ga", 0.0, 0.5, 0.3489], ["Ga", 0.1667, 0.8333, 0.3489], ["Ga", 0.0, 0.0, 0.3489], ["Ga", 0.1667, 0.3333, 0.3489], ["Ga", 0.3333, 0.6667, 0.3489], ["Ga", 0.3333, 0.1667, 0.3489], ["Ga", 0.5, 0.5, 0.3489], ["Ga", 0.6667, 0.8333, 0.3489], ["Ga", 0.5, 0.0, 0.3489], ["Ga", 0.6667, 0.3333, 0.3489], ["Ga", 0.8333, 0.6667, 0.3489], ["Ga", 0.8333, 0.1667, 0.3489], ["N", 0.1667, 0.6667, 0.3362], ["N", 0.3333, 1.0, 0.3362], ["N", 0.1667, 0.1667, 0.3362], ["N", 0.3333, 0.5, 0.3362], ["N", 0.5, 0.8333, 0.3362], ["N", 0.5, 0.3333, 0.3362], ["N", 0.6667, 0.6667, 0.3362], ["N", 0.8333, 1.0, 0.3362], ["N", 0.6667, 0.1667, 0.3362], ["N", 0.8333, 0.5, 0.3362], ["N", 0.0, 0.8333, 0.3362], ["N", 1.0, 0.3333, 0.3362], ["H", 0.3333, 1.0, 0.3161], ["H", 0.1667, 0.1667, 0.3161], ["H", 0.3333, 0.5, 0.3161], ["H", 0.5, 0.8333, 0.3161], ["H", 0.6667, 0.6667, 0.3161], ["H", 0.6667, 0.1667, 0.3161], ["H", 0.8333, 0.5, 0.3161], ["H", 0.0, 0.8333, 0.3161], ["H", 1.0, 0.3333, 0.3161], ["Ga", 0.0038, 0.5004, 0.9981], ["Ga", 0.1675, 0.8251, 0.9984], ["Ga", 0.9985, 0.9933, 0.0077], ["Ga", 0.1698, 0.3299, 0.0005], ["Ga", 0.3375, 0.6608, 0.9981], ["Ga", 0.3302, 0.1606, 0.9996], ["Ga", 0.5039, 0.4963, 0.9995], ["Ga", 0.6592, 0.8343, 0.9968], ["Ga", 0.4982, 0.0098, 0.9974], ["Ga", 0.6683, 0.3334, 0.0068], ["Ga", 0.8288, 0.6794, 0.9983], ["Ga", 0.8339, 0.1635, 0.9984], ["N", 0.1697, 0.6615, 0.0123], ["N", 0.328, 0.996, 0.0122], ["N", 0.1664, 0.1623, 0.0138], ["N", 0.336, 0.4929, 0.0129], ["N", 0.4971, 0.8397, 0.011], ["N", 0.4961, 0.3246, 0.0134], ["N", 0.6621, 0.6706, 0.0126], ["N", 0.8312, 0.9957, 0.0124], ["N", 0.6706, 0.1668, 0.0132], ["N", 0.8345, 0.5071, 0.0108], ["N", 0.0039, 0.8292, 0.0138], ["N", 0.0012, 0.3314, 0.0117], ["Ga", 0.168, 0.6661, 0.0505], ["Ga", 0.3327, 0.9989, 0.0506], ["Ga", 0.1684, 0.1679, 0.0524], ["Ga", 0.334, 0.5, 0.051], ["Ga", 0.4993, 0.834, 0.0498], ["Ga", 0.4979, 0.3326, 0.0521], ["Ga", 0.6661, 0.668, 0.0507], ["Ga", 0.8304, 0.9988, 0.0515], ["Ga", 0.6666, 0.1642, 0.0518], ["Ga", 0.8361, 0.5034, 0.0511], ["Ga", 0.0012, 0.8308, 0.0521], ["Ga", 0.0001, 0.3333, 0.0505], ["N", 0.0, 0.5, 0.0639], ["N", 0.1667, 0.8333, 0.0639], ["N", 0.0, 0.0, 0.0639], ["N", 0.1667, 0.3333, 0.0639], ["N", 0.3333, 0.6667, 0.0639], ["N", 0.3333, 0.1667, 0.0639], ["N", 0.5, 0.5, 0.0639], ["N", 0.6667, 0.8333, 0.0639], ["N", 0.5, 0.0, 0.0639], ["N", 0.6667, 0.3333, 0.0639], ["N", 0.8333, 0.6667, 0.0639], ["N", 0.8333, 0.1667, 0.0639], ["Ga", 0.0, 0.5, 0.1026], ["Ga", 0.1667, 0.8333, 0.1026], ["Ga", 0.0, 0.0, 0.1026], ["Ga", 0.1667, 0.3333, 0.1026], ["Ga", 0.3333, 0.6667, 0.1026], ["Ga", 0.3333, 0.1667, 0.1026], ["Ga", 0.5, 0.5, 0.1026], ["Ga", 0.6667, 0.8333, 0.1026], ["Ga", 0.5, 0.0, 0.1026], ["Ga", 0.6667, 0.3333, 0.1026], ["Ga", 0.8333, 0.6667, 0.1026], ["Ga", 0.8333, 0.1667, 0.1026], ["N", 0.1667, 0.6667, 0.1152], ["N", 0.3333, 1.0, 0.1152], ["N", 0.1667, 0.1667, 0.1152], ["N", 0.3333, 0.5, 0.1152], ["N", 0.5, 0.8333, 0.1152], ["N", 0.5, 0.3333, 0.1152], ["N", 0.6667, 0.6667, 0.1152], ["N", 0.8333, 1.0, 0.1152], ["N", 0.6667, 0.1667, 0.1152], ["N", 0.8333, 0.5, 0.1152], ["N", 0.0, 0.8333, 0.1152], ["N", 1.0, 0.3333, 0.1152], ["Ga", 0.1667, 0.6667, 0.1538], ["Ga", 0.3333, 1.0, 0.1538], ["Ga", 0.1667, 0.1667, 0.1538], ["Ga", 0.3333, 0.5, 0.1538], ["Ga", 0.5, 0.8333, 0.1538], ["Ga", 0.5, 0.3333, 0.1538], ["Ga", 0.6667, 0.6667, 0.1538], ["Ga", 0.8333, 1.0, 0.1538], ["Ga", 0.6667, 0.1667, 0.1538], ["Ga", 0.8333, 0.5, 0.1538], ["Ga", 0.0, 0.8333, 0.1538], ["Ga", 1.0, 0.3333, 0.1538], ["N", 0.0, 0.5, 0.1665], ["N", 0.1667, 0.8333, 0.1665], ["N", 0.0, 0.0, 0.1665], ["N", 0.1667, 0.3333, 0.1665], ["N", 0.3333, 0.6667, 0.1665], ["N", 0.3333, 0.1667, 0.1665], ["N", 0.5, 0.5, 0.1665], ["N", 0.6667, 0.8333, 0.1665], ["N", 0.5, 0.0, 0.1665], ["N", 0.6667, 0.3333, 0.1665], ["N", 0.8333, 0.6667, 0.1665], ["N", 0.8333, 0.1667, 0.1665], ["Ga", 0.0, 0.5, 0.2051], ["Ga", 0.1667, 0.8333, 0.2051], ["Ga", 0.0, 0.0, 0.2051], ["Ga", 0.1667, 0.3333, 0.2051], ["Ga", 0.3333, 0.6667, 0.2051], ["Ga", 0.3333, 0.1667, 0.2051], ["Ga", 0.5, 0.5, 0.2051], ["Ga", 0.6667, 0.8333, 0.2051], ["Ga", 0.5, 0.0, 0.2051], ["Ga", 0.6667, 0.3333, 0.2051], ["Ga", 0.8333, 0.6667, 0.2051], ["Ga", 0.8333, 0.1667, 0.2051], ["N", 0.1667, 0.6667, 0.2178], ["N", 0.3333, 1.0, 0.2178], ["N", 0.1667, 0.1667, 0.2178], ["N", 0.3333, 0.5, 0.2178], ["N", 0.5, 0.8333, 0.2178], ["N", 0.5, 0.3333, 0.2178], ["N", 0.6667, 0.6667, 0.2178], ["N", 0.8333, 1.0, 0.2178], ["N", 0.6667, 0.1667, 0.2178], ["N", 0.8333, 0.5, 0.2178], ["N", 0.0, 0.8333, 0.2178], ["N", 1.0, 0.3333, 0.2178], ["H", 0.3333, 1.0, 0.2379], ["H", 0.1667, 0.1667, 0.2379], ["H", 0.3333, 0.5, 0.2379], ["H", 0.5, 0.8333, 0.2379], ["H", 0.6667, 0.6667, 0.2379], ["H", 0.6667, 0.1667, 0.2379], ["H", 0.8333, 0.5, 0.2379], ["H", 0.0, 0.8333, 0.2379], ["H", 1.0, 0.3333, 0.2379], ["B", 0.3433, 0.0796, 0.8409], ["O", 0.2787, 0.4905, 0.6537], ["Ca", 0.3414, 0.8027, 0.876], ["Ca", 0.7356, 0.9212, 0.8802], ["Ca", 0.7218, 0.4731, 0.6705], ["O", 0.8244, 0.1432, 0.9632], ["O", 0.2708, 0.5638, 0.8688], ["O", 0.1871, 0.3217, 0.593], ["O", 0.5936, 0.51, 0.9079], ["O", 0.7591, 0.6238, 0.8724], ["O", 0.5742, 0.049, 0.6889], ["Ca", 0.7385, 0.9988, 0.7713], ["O", 0.0158, 0.507, 0.5907], ["Ca", 0.1679, 0.484, 0.8266], ["O", 0.962, 0.2079, 0.6493], ["O", 0.263, 0.1362, 0.648], ["O", 0.5143, 0.9361, 0.7475], ["Ca", 0.3407, 0.3645, 0.7313], ["Ca", 0.6014, 0.1035, 0.8347], ["Ca", 0.2849, 0.9664, 0.9344], ["O", 0.0049, 0.5002, 0.9621], ["Ca", 0.4399, 0.6834, 0.7583], ["O", 0.9501, 0.0109, 0.8633], ["O", 0.154, 0.2755, 0.9647], ["Ca", 0.5416, 0.6365, 0.941], ["Ca", 0.5315, 0.7582, 0.8198], ["B", 0.0391, 0.647, 0.892], ["O", 0.1078, 0.098, 0.9329], ["O", 0.3772, 0.064, 0.8141], ["Ca", 0.8294, 0.3023, 0.8888], ["O", 0.6186, 0.2346, 0.9097], ["O", 0.8374, 0.1093, 0.9077], ["O", 0.6952, 0.8542, 0.5915], ["O", 0.7666, 0.1177, 0.8085], ["O", 0.5539, 0.4791, 0.9663], ["O", 0.838, 0.6293, 0.7513], ["O", 0.209, 0.7999, 0.6457], ["Ca", 0.7904, 0.3794, 0.6088], ["O", 0.1564, 0.4184, 0.9074], ["Ca", 0.06, 0.1751, 0.8938], ["Ca", 0.9496, 0.654, 0.9422], ["O", 0.2739, 0.1876, 0.7617], ["Ca", 0.7884, 0.2389, 0.6657], ["Ca", 0.367, 0.8575, 0.7111], ["Ca", 0.4817, 0.5747, 0.6832], ["O", 0.5575, 0.8994, 0.8537], ["O", 0.2698, 0.9929, 0.7048], ["O", 0.1485, 0.8566, 0.59], ["O", 0.9908, 0.7755, 0.8234], ["Ca", 0.1561, 0.5988, 0.6656], ["O", 0.734, 0.7594, 0.9079], ["O", 0.6045, 0.2538, 0.7612], ["Ca", 0.9746, 0.66, 0.7175], ["O", 0.5016, 0.372, 0.6971], ["O", 0.1324, 0.2399, 0.7109], ["O", 0.3983, 0.8581, 0.9175], ["O", 0.9375, 0.8979, 0.6354], ["Ca", 0.3844, 0.0446, 0.7652], ["O", 0.0907, 0.7738, 0.9059], ["Ca", 0.5772, 0.3507, 0.8766], ["Ca", 0.1314, 0.0527, 0.6104], ["O", 0.9332, 0.4846, 0.6473], ["Ca", 0.3528, 0.5452, 0.6109], ["Ca", 0.9575, 0.8042, 0.7821], ["B", 0.6975, 0.6304, 0.8956], ["B", 0.1862, 0.1814, 0.9533], ["O", 0.1651, 0.804, 0.9626], ["O", 0.2991, 0.1678, 0.9623], ["O", 0.8293, 0.6178, 0.5912], ["Ca", 0.6771, 0.1664, 0.7291], ["Ca", 0.0451, 0.3858, 0.7215], ["O", 0.0563, 0.3418, 0.8647], ["Ca", 0.8138, 0.025, 0.6205], ["Ca", 0.54, 0.3037, 0.9435], ["O", 0.3526, 0.6213, 0.964], ["O", 0.5292, 0.8107, 0.6879], ["O", 0.609, 0.2784, 0.5862], ["Ca", 0.2255, 0.6524, 0.9367], ["O", 0.3199, 0.6847, 0.8033], ["O", 0.6351, 0.7737, 0.7817], ["O", 0.1571, 0.6298, 0.7106], ["Ca", 0.807, 0.3154, 0.7857], ["Ca", 0.7994, 0.8495, 0.6707], ["O", 0.688, 0.9812, 0.6574], ["O", 0.2162, 0.4644, 0.7533], ["Ca", 0.3445, 0.9059, 0.6104], ["B", 0.5942, 0.9435, 0.6777], ["Ca", 0.883, 0.5496, 0.8382], ["O", 0.8571, 0.7564, 0.9653], ["O", 0.0708, 0.6553, 0.8656], ["Ca", 0.1659, 0.2587, 0.6667], ["O", 0.9367, 0.8314, 0.7014], ["O", 0.3278, 0.1294, 0.5903], ["Ca", 0.6482, 0.4355, 0.735], ["O", 0.2783, 0.96, 0.8556], ["O", 0.6228, 0.2838, 0.6458], ["Ca", 0.076, 0.2238, 0.7674], ["O", 0.6492, 0.8501, 0.961], ["Ca", 0.7518, 0.7649, 0.74], ["O", 0.7281, 0.3193, 0.851], ["O", 0.9313, 0.9741, 0.7594], ["Ca", 0.1261, 0.9184, 0.6678], ["O", 0.5118, 0.5063, 0.5935], ["O", 0.9609, 0.5247, 0.9057], ["O", 0.3831, 0.2122, 0.8488], ["Ca", 0.2079, 0.8169, 0.816], ["Ca", 0.0379, 0.3559, 0.6161], ["Ca", 0.108, 0.0278, 0.7276], ["Ca", 0.47, 0.2996, 0.6153], ["Ca", 0.8564, 0.9362, 0.9429], ["O", 0.9947, 0.4986, 0.8045], ["Ca", 0.016, 0.8481, 0.8645], ["Ca", 0.9565, 0.1574, 0.8327], ["O", 0.8789, 0.2338, 0.7519], ["Ca", 0.3293, 0.2504, 0.8042], ["Ca", 0.0197, 0.6796, 0.6161], ["Ca", 0.4393, 0.1673, 0.6777], ["Ca", 0.7116, 0.6902, 0.6134], ["B", 0.1646, 0.4483, 0.8807], ["O", 0.8052, 0.3924, 0.7062], ["O", 0.4994, 0.0871, 0.9647], ["O", 0.6615, 0.6314, 0.6568], ["O", 0.1717, 0.8311, 0.7712], ["Ca", 0.6209, 0.0359, 0.9353], ["O", 0.1484, 0.2785, 0.8099], ["O", 0.8449, 0.1959, 0.5928], ["O", 0.5342, 0.59, 0.7305], ["Ca", 0.9947, 0.3167, 0.9423], ["O", 0.3488, 0.7229, 0.5911], ["Ca", 0.1419, 0.6107, 0.7711]]}, "structure_after_r2scan": {"lattice_angstrom": [[9.567, 5.524, 0.0], [-9.567, 5.524, 0.0], [0.0, 0.0, 50.648]], "sites_fractional": [["Ga", 0.0033, 0.5024, 0.5549], ["Ga", 0.1617, 0.8347, 0.5546], ["Ga", 0.9972, 0.998, 0.546], ["Ga", 0.1702, 0.3344, 0.5568], ["Ga", 0.3324, 0.6788, 0.5559], ["Ga", 0.3382, 0.1651, 0.5555], ["Ga", 0.5013, 0.503, 0.5566], ["Ga", 0.6694, 0.8361, 0.5559], ["Ga", 0.5043, 0.0025, 0.5465], ["Ga", 0.6573, 0.3288, 0.5528], ["Ga", 0.8291, 0.6558, 0.5558], ["Ga", 0.8373, 0.176, 0.5565], ["N", 0.1657, 0.6716, 0.5413], ["N", 0.3338, 0.9984, 0.5408], ["N", 0.1686, 0.166, 0.542], ["N", 0.3341, 0.507, 0.5437], ["N", 0.5043, 0.8347, 0.5409], ["N", 0.4932, 0.3356, 0.5408], ["N", 0.6682, 0.6682, 0.5425], ["N", 0.8333, 0.0062, 0.5417], ["N", 0.6714, 0.1681, 0.5401], ["N", 0.8314, 0.4937, 0.5412], ["N", 0.9928, 0.8279, 0.5408], ["N", 0.0056, 0.3356, 0.5421], ["Ga", 0.1665, 0.6666, 0.5032], ["Ga", 0.3316, 0.9998, 0.5022], ["Ga", 0.1695, 0.1698, 0.5027], ["Ga", 0.3338, 0.5012, 0.5044], ["Ga", 0.5001, 0.8309, 0.5023], ["Ga", 0.499, 0.3346, 0.503], ["Ga", 0.6667, 0.666, 0.5039], ["Ga", 0.8305, 0.0011, 0.5026], ["Ga", 0.6696, 0.1691, 0.5019], ["Ga", 0.8337, 0.4994, 0.5032], ["Ga", 0.9984, 0.8297, 0.5021], ["Ga", 0.0013, 0.3341, 0.5038], ["N", 0.0, 0.5, 0.4901], ["N", 0.1667, 0.8333, 0.4901], ["N", 0.0, 0.0, 0.4901], ["N", 0.1667, 0.3333, 0.4901], ["N", 0.3333, 0.6667, 0.4901], ["N", 0.3333, 0.1667, 0.4901], ["N", 0.5, 0.5, 0.4901], ["N", 0.6667, 0.8333, 0.4901], ["N", 0.5, 0.0, 0.4901], ["N", 0.6667, 0.3333, 0.4901], ["N", 0.8333, 0.6667, 0.4901], ["N", 0.8333, 0.1667, 0.4901], ["Ga", 0.0, 0.5, 0.4514], ["Ga", 0.1667, 0.8333, 0.4514], ["Ga", 0.0, 0.0, 0.4514], ["Ga", 0.1667, 0.3333, 0.4514], ["Ga", 0.3333, 0.6667, 0.4514], ["Ga", 0.3333, 0.1667, 0.4514], ["Ga", 0.5, 0.5, 0.4514], ["Ga", 0.6667, 0.8333, 0.4514], ["Ga", 0.5, 0.0, 0.4514], ["Ga", 0.6667, 0.3333, 0.4514], ["Ga", 0.8333, 0.6667, 0.4514], ["Ga", 0.8333, 0.1667, 0.4514], ["N", 0.1667, 0.6667, 0.4388], ["N", 0.3333, 1.0, 0.4388], ["N", 0.1667, 0.1667, 0.4388], ["N", 0.3333, 0.5, 0.4388], ["N", 0.5, 0.8333, 0.4388], ["N", 0.5, 0.3333, 0.4388], ["N", 0.6667, 0.6667, 0.4388], ["N", 0.8333, 1.0, 0.4388], ["N", 0.6667, 0.1667, 0.4388], ["N", 0.8333, 0.5, 0.4388], ["N", 0.0, 0.8333, 0.4388], ["N", 1.0, 0.3333, 0.4388], ["Ga", 0.1667, 0.6667, 0.4001], ["Ga", 0.3333, 1.0, 0.4001], ["Ga", 0.1667, 0.1667, 0.4001], ["Ga", 0.3333, 0.5, 0.4001], ["Ga", 0.5, 0.8333, 0.4001], ["Ga", 0.5, 0.3333, 0.4001], ["Ga", 0.6667, 0.6667, 0.4001], ["Ga", 0.8333, 1.0, 0.4001], ["Ga", 0.6667, 0.1667, 0.4001], ["Ga", 0.8333, 0.5, 0.4001], ["Ga", 0.0, 0.8333, 0.4001], ["Ga", 1.0, 0.3333, 0.4001], ["N", 0.0, 0.5, 0.3875], ["N", 0.1667, 0.8333, 0.3875], ["N", 0.0, 0.0, 0.3875], ["N", 0.1667, 0.3333, 0.3875], ["N", 0.3333, 0.6667, 0.3875], ["N", 0.3333, 0.1667, 0.3875], ["N", 0.5, 0.5, 0.3875], ["N", 0.6667, 0.8333, 0.3875], ["N", 0.5, 0.0, 0.3875], ["N", 0.6667, 0.3333, 0.3875], ["N", 0.8333, 0.6667, 0.3875], ["N", 0.8333, 0.1667, 0.3875], ["Ga", 0.0, 0.5, 0.3489], ["Ga", 0.1667, 0.8333, 0.3489], ["Ga", 0.0, 0.0, 0.3489], ["Ga", 0.1667, 0.3333, 0.3489], ["Ga", 0.3333, 0.6667, 0.3489], ["Ga", 0.3333, 0.1667, 0.3489], ["Ga", 0.5, 0.5, 0.3489], ["Ga", 0.6667, 0.8333, 0.3489], ["Ga", 0.5, 0.0, 0.3489], ["Ga", 0.6667, 0.3333, 0.3489], ["Ga", 0.8333, 0.6667, 0.3489], ["Ga", 0.8333, 0.1667, 0.3489], ["N", 0.1667, 0.6667, 0.3362], ["N", 0.3333, 1.0, 0.3362], ["N", 0.1667, 0.1667, 0.3362], ["N", 0.3333, 0.5, 0.3362], ["N", 0.5, 0.8333, 0.3362], ["N", 0.5, 0.3333, 0.3362], ["N", 0.6667, 0.6667, 0.3362], ["N", 0.8333, 1.0, 0.3362], ["N", 0.6667, 0.1667, 0.3362], ["N", 0.8333, 0.5, 0.3362], ["N", 0.0, 0.8333, 0.3362], ["N", 1.0, 0.3333, 0.3362], ["H", 0.3333, 1.0, 0.3161], ["H", 0.1667, 0.1667, 0.3161], ["H", 0.3333, 0.5, 0.3161], ["H", 0.5, 0.8333, 0.3161], ["H", 0.6667, 0.6667, 0.3161], ["H", 0.6667, 0.1667, 0.3161], ["H", 0.8333, 0.5, 0.3161], ["H", 0.0, 0.8333, 0.3161], ["H", 1.0, 0.3333, 0.3161], ["Ga", 0.0031, 0.5018, 0.9978], ["Ga", 0.168, 0.8266, 0.9985], ["Ga", 0.9988, 0.994, 0.0075], ["Ga", 0.1704, 0.3321, 0.0008], ["Ga", 0.3372, 0.6627, 0.998], ["Ga", 0.3299, 0.1622, 0.9992], ["Ga", 0.5043, 0.4986, 0.9996], ["Ga", 0.6596, 0.8358, 0.9972], ["Ga", 0.4986, 0.0117, 0.9976], ["Ga", 0.6673, 0.3335, 0.0063], ["Ga", 0.8292, 0.6807, 0.9981], ["Ga", 0.8341, 0.1643, 0.9988], ["N", 0.1694, 0.6624, 0.0122], ["N", 0.3284, 0.9982, 0.0122], ["N", 0.1666, 0.1638, 0.0136], ["N", 0.3366, 0.4954, 0.0129], ["N", 0.4969, 0.8408, 0.0111], ["N", 0.4958, 0.3261, 0.0132], ["N", 0.6632, 0.6721, 0.0127], ["N", 0.8319, 0.9968, 0.0126], ["N", 0.6708, 0.1679, 0.0133], ["N", 0.8339, 0.5075, 0.0107], ["N", 0.0043, 0.83, 0.0137], ["N", 0.0017, 0.3333, 0.0116], ["Ga", 0.1679, 0.6662, 0.0504], ["Ga", 0.3326, 0.9992, 0.0506], ["Ga", 0.1684, 0.168, 0.0522], ["Ga", 0.3342, 0.5004, 0.051], ["Ga", 0.499, 0.8342, 0.0499], ["Ga", 0.4978, 0.3326, 0.0518], ["Ga", 0.6663, 0.6682, 0.0507], ["Ga", 0.8305, 0.9989, 0.0515], ["Ga", 0.6666, 0.1645, 0.0517], ["Ga", 0.8359, 0.5034, 0.0508], ["Ga", 0.0012, 0.8309, 0.052], ["Ga", 0.0002, 0.3338, 0.0504], ["N", 0.0, 0.5, 0.0639], ["N", 0.1667, 0.8333, 0.0639], ["N", 0.0, 0.0, 0.0639], ["N", 0.1667, 0.3333, 0.0639], ["N", 0.3333, 0.6667, 0.0639], ["N", 0.3333, 0.1667, 0.0639], ["N", 0.5, 0.5, 0.0639], ["N", 0.6667, 0.8333, 0.0639], ["N", 0.5, 0.0, 0.0639], ["N", 0.6667, 0.3333, 0.0639], ["N", 0.8333, 0.6667, 0.0639], ["N", 0.8333, 0.1667, 0.0639], ["Ga", 0.0, 0.5, 0.1026], ["Ga", 0.1667, 0.8333, 0.1026], ["Ga", 0.0, 0.0, 0.1026], ["Ga", 0.1667, 0.3333, 0.1026], ["Ga", 0.3333, 0.6667, 0.1026], ["Ga", 0.3333, 0.1667, 0.1026], ["Ga", 0.5, 0.5, 0.1026], ["Ga", 0.6667, 0.8333, 0.1026], ["Ga", 0.5, 0.0, 0.1026], ["Ga", 0.6667, 0.3333, 0.1026], ["Ga", 0.8333, 0.6667, 0.1026], ["Ga", 0.8333, 0.1667, 0.1026], ["N", 0.1667, 0.6667, 0.1152], ["N", 0.3333, 1.0, 0.1152], ["N", 0.1667, 0.1667, 0.1152], ["N", 0.3333, 0.5, 0.1152], ["N", 0.5, 0.8333, 0.1152], ["N", 0.5, 0.3333, 0.1152], ["N", 0.6667, 0.6667, 0.1152], ["N", 0.8333, 1.0, 0.1152], ["N", 0.6667, 0.1667, 0.1152], ["N", 0.8333, 0.5, 0.1152], ["N", 0.0, 0.8333, 0.1152], ["N", 1.0, 0.3333, 0.1152], ["Ga", 0.1667, 0.6667, 0.1538], ["Ga", 0.3333, 1.0, 0.1538], ["Ga", 0.1667, 0.1667, 0.1538], ["Ga", 0.3333, 0.5, 0.1538], ["Ga", 0.5, 0.8333, 0.1538], ["Ga", 0.5, 0.3333, 0.1538], ["Ga", 0.6667, 0.6667, 0.1538], ["Ga", 0.8333, 1.0, 0.1538], ["Ga", 0.6667, 0.1667, 0.1538], ["Ga", 0.8333, 0.5, 0.1538], ["Ga", 0.0, 0.8333, 0.1538], ["Ga", 1.0, 0.3333, 0.1538], ["N", 0.0, 0.5, 0.1665], ["N", 0.1667, 0.8333, 0.1665], ["N", 0.0, 0.0, 0.1665], ["N", 0.1667, 0.3333, 0.1665], ["N", 0.3333, 0.6667, 0.1665], ["N", 0.3333, 0.1667, 0.1665], ["N", 0.5, 0.5, 0.1665], ["N", 0.6667, 0.8333, 0.1665], ["N", 0.5, 0.0, 0.1665], ["N", 0.6667, 0.3333, 0.1665], ["N", 0.8333, 0.6667, 0.1665], ["N", 0.8333, 0.1667, 0.1665], ["Ga", 0.0, 0.5, 0.2051], ["Ga", 0.1667, 0.8333, 0.2051], ["Ga", 0.0, 0.0, 0.2051], ["Ga", 0.1667, 0.3333, 0.2051], ["Ga", 0.3333, 0.6667, 0.2051], ["Ga", 0.3333, 0.1667, 0.2051], ["Ga", 0.5, 0.5, 0.2051], ["Ga", 0.6667, 0.8333, 0.2051], ["Ga", 0.5, 0.0, 0.2051], ["Ga", 0.6667, 0.3333, 0.2051], ["Ga", 0.8333, 0.6667, 0.2051], ["Ga", 0.8333, 0.1667, 0.2051], ["N", 0.1667, 0.6667, 0.2178], ["N", 0.3333, 1.0, 0.2178], ["N", 0.1667, 0.1667, 0.2178], ["N", 0.3333, 0.5, 0.2178], ["N", 0.5, 0.8333, 0.2178], ["N", 0.5, 0.3333, 0.2178], ["N", 0.6667, 0.6667, 0.2178], ["N", 0.8333, 1.0, 0.2178], ["N", 0.6667, 0.1667, 0.2178], ["N", 0.8333, 0.5, 0.2178], ["N", 0.0, 0.8333, 0.2178], ["N", 1.0, 0.3333, 0.2178], ["H", 0.3333, 1.0, 0.2379], ["H", 0.1667, 0.1667, 0.2379], ["H", 0.3333, 0.5, 0.2379], ["H", 0.5, 0.8333, 0.2379], ["H", 0.6667, 0.6667, 0.2379], ["H", 0.6667, 0.1667, 0.2379], ["H", 0.8333, 0.5, 0.2379], ["H", 0.0, 0.8333, 0.2379], ["H", 1.0, 0.3333, 0.2379], ["B", 0.331, 0.0871, 0.8405], ["O", 0.2654, 0.4947, 0.6528], ["Ca", 0.3325, 0.8138, 0.8766], ["Ca", 0.7231, 0.9242, 0.88], ["Ca", 0.7115, 0.4824, 0.6699], ["O", 0.8257, 0.1427, 0.9636], ["O", 0.2567, 0.5729, 0.8696], ["O", 0.1836, 0.323, 0.593], ["O", 0.5884, 0.5152, 0.908], ["O", 0.7472, 0.6288, 0.8715], ["O", 0.5619, 0.0578, 0.6885], ["Ca", 0.7256, 0.0074, 0.7709], ["O", 0.0131, 0.5108, 0.5907], ["Ca", 0.1519, 0.4926, 0.8272], ["O", 0.9512, 0.2133, 0.6492], ["O", 0.2525, 0.1443, 0.6478], ["O", 0.5009, 0.9464, 0.7471], ["Ca", 0.3281, 0.3738, 0.7313], ["Ca", 0.5881, 0.1095, 0.8341], ["Ca", 0.2965, 0.9715, 0.9351], ["O", 0.9999, 0.5007, 0.9618], ["Ca", 0.4259, 0.694, 0.757], ["O", 0.9379, 0.0162, 0.8631], ["O", 0.1572, 0.2834, 0.9649], ["Ca", 0.5397, 0.6424, 0.9411], ["Ca", 0.5163, 0.7685, 0.819], ["B", 0.0338, 0.6502, 0.8908], ["O", 0.1038, 0.1086, 0.9324], ["O", 0.3638, 0.0717, 0.8137], ["Ca", 0.8165, 0.3067, 0.8885], ["O", 0.6046, 0.2352, 0.909], ["O", 0.8301, 0.1139, 0.9078], ["O", 0.6905, 0.8584, 0.5911], ["O", 0.7542, 0.1256, 0.8081], ["O", 0.5525, 0.485, 0.9662], ["O", 0.8263, 0.6395, 0.7508], ["O", 0.1999, 0.8096, 0.6454], ["Ca", 0.7872, 0.3861, 0.6088], ["O", 0.1465, 0.4224, 0.9077], ["Ca", 0.051, 0.1801, 0.8931], ["Ca", 0.9547, 0.66, 0.9417], ["O", 0.2582, 0.1959, 0.7617], ["Ca", 0.7774, 0.2457, 0.6654], ["Ca", 0.3533, 0.8679, 0.7105], ["Ca", 0.4698, 0.5839, 0.6828], ["O", 0.5471, 0.9077, 0.8535], ["O", 0.2563, 0.0036, 0.7042], ["O", 0.1422, 0.8589, 0.5894], ["O", 0.9756, 0.7837, 0.8227], ["Ca", 0.1489, 0.6087, 0.6653], ["O", 0.7314, 0.7651, 0.9077], ["O", 0.5913, 0.2642, 0.7607], ["Ca", 0.9625, 0.669, 0.7169], ["O", 0.487, 0.3812, 0.6965], ["O", 0.1198, 0.2504, 0.711], ["O", 0.4071, 0.8628, 0.9179], ["O", 0.9269, 0.9063, 0.6344], ["Ca", 0.3708, 0.0543, 0.7649], ["O", 0.1088, 0.7728, 0.906], ["Ca", 0.5655, 0.3565, 0.8759], ["Ca", 0.1265, 0.0642, 0.6101], ["O", 0.9252, 0.4923, 0.6471], ["Ca", 0.352, 0.5522, 0.6109], ["Ca", 0.9492, 0.8159, 0.7812], ["B", 0.6907, 0.6352, 0.8954], ["B", 0.1846, 0.1871, 0.953], ["O", 0.1679, 0.8076, 0.9627], ["O", 0.295, 0.1681, 0.9618], ["O", 0.8236, 0.6192, 0.5912], ["Ca", 0.664, 0.1765, 0.7286], ["Ca", 0.0335, 0.3967, 0.7212], ["O", 0.0455, 0.3478, 0.8651], ["Ca", 0.8033, 0.0304, 0.6204], ["Ca", 0.5351, 0.3124, 0.9424], ["O", 0.3502, 0.6249, 0.9639], ["O", 0.5081, 0.8165, 0.6867], ["O", 0.6059, 0.2786, 0.5863], ["Ca", 0.2276, 0.6557, 0.9355], ["O", 0.3036, 0.6921, 0.8038], ["O", 0.6188, 0.7805, 0.781], ["O", 0.1455, 0.6397, 0.7099], ["Ca", 0.7918, 0.3227, 0.7853], ["Ca", 0.7889, 0.8589, 0.6701], ["O", 0.675, 0.988, 0.6571], ["O", 0.2034, 0.4744, 0.753], ["Ca", 0.3373, 0.913, 0.6102], ["B", 0.5788, 0.9506, 0.677], ["Ca", 0.8675, 0.5562, 0.8375], ["O", 0.8604, 0.7598, 0.9652], ["O", 0.0565, 0.6624, 0.864], ["Ca", 0.1555, 0.2663, 0.6668], ["O", 0.9249, 0.8405, 0.7007], ["O", 0.3238, 0.1291, 0.5904], ["Ca", 0.6373, 0.4456, 0.7341], ["O", 0.266, 0.9677, 0.8553], ["O", 0.6144, 0.2924, 0.6455], ["Ca", 0.0627, 0.2344, 0.7671], ["O", 0.6498, 0.8521, 0.9616], ["Ca", 0.7379, 0.7727, 0.7399], ["O", 0.7155, 0.3251, 0.8507], ["O", 0.9171, 0.9828, 0.7587], ["Ca", 0.1142, 0.9266, 0.6671], ["O", 0.5089, 0.5104, 0.5932], ["O", 0.943, 0.5297, 0.9038], ["O", 0.3712, 0.2198, 0.8486], ["Ca", 0.1944, 0.8241, 0.8159], ["Ca", 0.0361, 0.3612, 0.6162], ["Ca", 0.0936, 0.0377, 0.7269], ["Ca", 0.4654, 0.304, 0.6146], ["Ca", 0.8547, 0.938, 0.9426], ["O", 0.9792, 0.5053, 0.8044], ["Ca", 0.0032, 0.8533, 0.8635], ["Ca", 0.9429, 0.1643, 0.8327], ["O", 0.8651, 0.2423, 0.7515], ["Ca", 0.3113, 0.2562, 0.8042], ["Ca", 0.0156, 0.6835, 0.6155], ["Ca", 0.4276, 0.1769, 0.6773], ["Ca", 0.7097, 0.6978, 0.6133], ["B", 0.1533, 0.4543, 0.8811], ["O", 0.7904, 0.4026, 0.706], ["O", 0.5011, 0.0924, 0.9651], ["O", 0.6511, 0.641, 0.6566], ["O", 0.1603, 0.8393, 0.7711], ["Ca", 0.6227, 0.0404, 0.9358], ["O", 0.1338, 0.2883, 0.8098], ["O", 0.8434, 0.2013, 0.5923], ["O", 0.5211, 0.6011, 0.7297], ["Ca", 0.993, 0.3159, 0.9426], ["O", 0.3455, 0.728, 0.5909], ["Ca", 0.1277, 0.6174, 0.7714]]}, "definitions": "The barrier for holes is the channel's valence edge less the insulator's, and that for electrons is the insulator's conduction edge less the channel's. By our own rule, the glass's valence edge passes over one filled level for every 20 anions, which in oxides usually puts it 0.2 to 0.7 eV under the highest, and with nitrogen can put it further. Its conduction edge passes over up to as many empty levels that are spread over fewer than ten atoms.", "run_times": ["r²SCAN and HSE06 on the channel's crystal (4 atoms): 11 s on 16 vCPUs (Intel Xeon).", "melt, quench and vibrations of the glass with PET-MAD, 6 runs (115 atoms): 970 to 2,468 s each on 4 vCPUs (AMD EPYC, Intel Xeon).", "r²SCAN relaxation of the glass in the DFT code, 6 runs (115 atoms): 126 to 881 s each on 16 vCPUs (AMD EPYC).", "levels of the glass in the DFT code, once with HSE06 and twice with dielectric-dependent PBE0, 6 runs (115 atoms): 357 to 658 s each on 16 vCPUs (AMD EPYC, Intel Xeon).", "melt and quench of the insulator on the channel with PET-MAD, 10 runs (298 atoms): 792 to 4,414 s each on 16 vCPUs (AMD EPYC, Intel Xeon).", "r²SCAN relaxation of the stack in the DFT code, 10 runs (388 atoms): 609 to 1,426 s each on 16 vCPUs (AMD EPYC, Intel Xeon)."]}